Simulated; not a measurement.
{"material": "amorphous SiO₂/largely crystalline HfO₂ with an oxide layer of 50% In and 50% Ti", "family": "dipole layers between amorphous silica and largely crystalline hafnia", "design": {"dopant": "In", "codopant": "Ti", "share": 50}, "added_cations_1e14_per_cm2": {"In": 3.63, "Ti": 3.63}, "method": "Learned potentials made this structure. NEP89 quenched the two films, and PET-MAD relaxed them, and then, with every mass set to 25 u, melted the middle of the stack at 5000 K, held it at 3200 K for 4.5 ps, cooled it to 1400 K in 9 ps and then to 100 K, and relaxed it. r²SCAN at 500 eV (PAW, Γ point, dipole correction) then relaxed it for up to 12 steps, towards 0.12 eV/Å. Atoms tagged 0 stayed where the potentials put them, and those tagged 2 moved as one body. The undoped stacks' and crystalline oxides' values were calculated beforehand in the DFT code, with the same PAW files. A threshold shift is the vacuum step of a blank, which is the same stack with a layer of HfO₂, less this stack's.", "check_against_measurements": "This method missed its check: for six elements, differences between mean shifts were 0.32 V off, where 0.25 was allowed and predicting no change gives 0.44. That supports a large change's direction, and not its size. The other quantities are unchecked. No measured shift was compared for In. Measured with Ti alone, in other stacks: about +0.25 V for 1 nm of its oxide (Maeng et al., Applied Physics Letters 96, 082905, 2010).", "limits": "There is no silicon channel, gate metal or fixed charge, and the layer was put at the interface by hand. The potentials have no explicit long-range electrostatics. PET-MAD's energies favour large dipoles more than r²SCAN's do, so it probably exaggerates differences between layers. The slab's free faces can set its gap. The melt's height is fixed by an assumed volume for each oxide, which the added thickness mostly repeats.", "note": "This is one small glass. Its step scatters from glass to glass by 0.6 to 1.2 V, depending on the layer, so only the mean of many is a prediction. A state's shares are as the DFT code divides it among the atoms, and another division would give other shares.", "zero_of_the_shifts": "The blank only adds HfO₂ to HfO₂, which should shift nothing, yet its vacuum step lies 0.26 ± 0.05 V from that of the stack with no layer, for an unknown cause. So the zero of these shifts is unsure by about that much, and those from the blank were mostly more negative than the measured ones. This layer's mean shift is negative from the blank and positive from the stack with no layer, so the calculation doesn't show which way it moves a threshold.", "threshold_shift_of_all_cells_V": {"mean": -0.048, "standard_error": 0.059, "cells": 126, "mean_from_the_stack_with_no_layer": 0.223}, "r2SCAN": {"vacuum_step_hafnia_less_silica_eV": -0.815, "slab_gap_eV": 3.052, "highest_filled_state_shares": {"O": 0.94, "Si": 0.0, "Hf": 0.06, "In": 0.0, "Ti": 0.0}, "lowest_empty_state_shares": {"O": 0.34, "Si": 0.01, "Hf": 0.05, "In": 0.2, "Ti": 0.4}, "threshold_shift_V": -1.007, "largest_force_left_eV_per_angstrom": 0.148, "dopants": {"In": {"effective_coordination_number": 4.62, "oxygen_bond_angstrom": 2.131, "share_of_its_oxygens_on_Si": 0.21, "share_of_its_oxygens_on_Hf": 0.79}, "Ti": {"effective_coordination_number": 4.75, "oxygen_bond_angstrom": 1.888, "share_of_its_oxygens_on_Si": 0.26, "share_of_its_oxygens_on_Hf": 0.74}}, "Si_O_Si_bridges": 42, "oxygens_on_one_Si": 12, "O_O_bonds": 0}, "structure_from_the_learned_potentials": {"cell_angstrom": [10.5, 10.5, 29.0], "elements": "O O Si O O O O O O Si Si Si Si O O Si O Si O O O Si Si O O Si O O Si O O O O Si O Si Si O O Si O O O O O O O O Si O O O Si O O O O Si Si Si Si O Si Si O O O O O Si O O Hf O O Hf O Hf Hf O O O Hf Hf O O Hf O Hf O Hf O O O Hf O Hf O O O O O Hf O O O O O O O O O O O O O O O O Hf O O Hf Hf O O O Hf O O Hf Hf O O O Hf O O Hf Hf O Hf Hf Hf O In O Ti O O In O Ti Ti In O O O O O O O O In Ti O", "tags": "1100100101001000111011101110101010011110011010010110010101100001001110102121212121212111222222121111122122221112111121111112112222112222122121221111111111111111111111", "positions_angstrom": [[1.543, 5.194, 11.923], [4.323, 8.741, 9.871], [0.344, 5.976, 6.223], [9.718, 9.804, 5.412], [3.319, 4.6, 9.933], [4.152, 6.838, 7.91], [7.251, 0.693, 5.296], [6.675, 4.798, 11.257], [0.529, 8.757, 7.531], [7.542, 0.142, 11.271], [0.458, 9.596, 8.903], [3.5, 6.407, 6.483], [8.667, 8.118, 15.646], [6.832, 5.11, 6.773], [0.654, 3.058, 7.955], [5.507, 4.121, 6.642], [6.955, 10.428, 9.773], [9.213, 8.226, 11.072], [7.771, 5.675, 9.071], [6.113, 8.684, 7.916], [2.938, 2.204, 8.994], [4.134, 3.287, 9.382], [7.265, 6.076, 10.521], [4.323, 5.068, 6.026], [0.114, 7.907, 11.901], [1.287, 9.07, 11.649], [7.127, 7.712, 15.81], [5.189, 3.599, 8.15], [1.307, 2.046, 9.003], [5.562, 2.706, 5.77], [4.415, 8.869, 15.004], [8.28, 10.356, 7.499], [6.372, 3.316, 13.166], [6.818, 10.139, 8.183], [4.544, 0.043, 5.38], [3.051, 5.264, 11.42], [7.603, 3.858, 14.075], [6.433, 0.539, 12.357], [9.613, 8.958, 9.666], [5.759, 1.071, 5.933], [3.595, 9.379, 7.53], [5.057, 8.724, 12.471], [5.072, 2.812, 10.659], [9.48, 6.137, 7.153], [3.594, 6.797, 11.413], [8.721, 3.647, 7.504], [3.735, 7.748, 5.521], [1.603, 9.142, 10.036], [0.486, 8.895, 5.896], [0.71, 2.245, 10.487], [8.611, 6.717, 11.193], [1.92, 6.02, 6.701], [4.563, 8.34, 8.334], [0.134, 2.138, 12.93], [1.916, 9.595, 5.452], [6.128, 7.188, 10.566], [0.292, 7.362, 5.327], [4.777, 7.876, 11.158], [5.538, 3.813, 11.873], [8.717, 0.44, 6.028], [3.476, 9.358, 5.902], [0.119, 4.393, 5.745], [10.071, 3.192, 6.739], [10.354, 1.386, 11.554], [9.642, 1.796, 6.026], [0.574, 0.648, 8.527], [2.336, 8.808, 12.832], [0.49, 10.446, 11.871], [7.113, 8.475, 19.35], [8.234, 5.179, 7.64], [8.19, 9.226, 11.791], [5.866, 0.78, 7.529], [6.616, 5.966, 22.177], [0.972, 3.996, 14.705], [4.867, 7.08, 21.886], [8.331, 6.847, 19.403], [6.615, 4.593, 23.649], [4.81, 4.965, 19.509], [1.369, 3.303, 23.277], [5.815, 3.347, 18.939], [3.118, 4.594, 23.648], [4.776, 8.64, 17.825], [8.367, 8.553, 23.273], [4.6, 1.584, 15.942], [1.37, 9.808, 21.69], [3.237, 8.653, 19.954], [6.968, 4.398, 17.253], [9.528, 8.166, 17.061], [3.116, 5.966, 22.175], [3.116, 9.843, 23.649], [10.117, 0.72, 22.173], [10.117, 4.596, 23.65], [3.117, 2.153, 23.704], [6.617, 7.402, 23.702], [1.34, 8.878, 19.667], [1.368, 4.557, 21.693], [0.665, 7.068, 16.474], [1.42, 5.239, 17.082], [1.718, 8.738, 15.794], [6.221, 0.259, 15.15], [4.012, 0.895, 14.086], [8.365, 4.558, 21.694], [8.367, 3.302, 23.277], [9.762, 8.428, 19.824], [10.117, 2.154, 23.701], [3.116, 7.402, 23.7], [4.867, 1.831, 21.887], [10.117, 7.405, 23.701], [6.549, 2.31, 16.596], [0.755, 3.16, 19.119], [6.644, 5.857, 20.092], [8.365, 9.807, 21.689], [4.274, 3.455, 15.705], [1.228, 10.426, 18.43], [7.113, 4.757, 15.3], [3.312, 0.794, 20.042], [8.366, 7.082, 21.886], [10.051, 5.562, 19.997], [1.616, 6.54, 14.601], [8.042, 0.795, 15.808], [3.105, 5.917, 20.068], [6.645, 0.581, 20.019], [2.34, 1.923, 18.748], [6.617, 0.717, 22.177], [3.188, 3.748, 18.833], [8.167, 3.032, 18.36], [10.116, 9.846, 23.643], [1.368, 8.553, 23.273], [4.867, 9.804, 21.692], [1.368, 1.834, 21.886], [8.482, 9.966, 19.535], [1.477, 5.151, 19.121], [4.868, 4.555, 21.691], [6.618, 2.152, 23.703], [6.618, 9.844, 23.648], [4.868, 8.55, 23.275], [10.193, 1.393, 15.732], [8.367, 1.833, 21.885], [3.117, 0.717, 22.177], [5.291, 7.47, 16.422], [1.367, 7.082, 21.884], [4.784, 9.744, 19.456], [10.116, 5.968, 22.177], [4.868, 3.302, 23.275], [5.384, 5.703, 17.641], [9.364, 3.175, 19.968], [7.986, 0.379, 17.763], [5.277, 10.243, 13.613], [8.774, 9.611, 15.032], [8.276, 5.769, 17.783], [2.768, 4.739, 15.466], [9.63, 7.004, 14.896], [10.195, 2.835, 14.45], [6.56, 1.732, 18.458], [0.12, 5.875, 13.253], [4.975, 0.837, 17.969], [9.05, 4.412, 13.481], [1.25, 7.258, 18.458], [3.892, 6.521, 15.309], [2.644, 1.484, 16.773], [9.784, 0.957, 20.116], [8.266, 2.459, 14.633], [4.159, 4.505, 12.402], [1.122, 0.109, 16.371], [2.908, 8.026, 14.445], [8.782, 1.232, 11.195]]}, "structure_after_r2SCAN": {"cell_angstrom": [10.5, 10.5, 29.0], "elements": "O O Si O O O O O O Si Si Si Si O O Si O Si O O O Si Si O O Si O O Si O O O O Si O Si Si O O Si O O O O O O O O Si O O O Si O O O O Si Si Si Si O Si Si O O O O O Si O O Hf O O Hf O Hf Hf O O O Hf Hf O O Hf O Hf O Hf O O O Hf O Hf O O O O O Hf O O O O O O O O O O O O O O O O Hf O O Hf Hf O O O Hf O O Hf Hf O O O Hf O O Hf Hf O Hf Hf Hf O In O Ti O O In O Ti Ti In O O O O O O O O In Ti O", "tags": "1100100101001000111011101110101010011110011010010110010101100001001110102121212121212111222222121111122122221112111121111112112222112222122121221111111111111111111111", "positions_angstrom": [[1.621, 5.275, 11.833], [4.32, 8.748, 9.88], [0.344, 5.976, 6.223], [9.718, 9.804, 5.412], [3.394, 4.608, 9.921], [4.152, 6.838, 7.91], [7.251, 0.693, 5.296], [6.579, 4.946, 11.202], [0.529, 8.757, 7.531], [7.629, 0.214, 11.229], [0.458, 9.596, 8.903], [3.5, 6.407, 6.483], [8.929, 8.288, 15.578], [6.832, 5.11, 6.773], [0.654, 3.058, 7.955], [5.507, 4.121, 6.642], [7.024, 10.447, 9.752], [9.253, 8.28, 11.085], [7.769, 5.718, 9.058], [6.113, 8.684, 7.916], [2.963, 2.2, 8.985], [4.166, 3.273, 9.385], [7.286, 6.181, 10.502], [4.323, 5.068, 6.026], [0.172, 7.985, 11.884], [1.324, 9.156, 11.571], [7.373, 7.932, 15.608], [5.189, 3.599, 8.15], [1.328, 2.044, 8.979], [5.562, 2.706, 5.77], [4.58, 9.191, 14.994], [8.28, 10.356, 7.499], [6.566, 3.368, 13.048], [6.818, 10.139, 8.183], [4.544, 0.043, 5.38], [3.14, 5.267, 11.404], [7.83, 4.011, 13.869], [6.45, 0.607, 12.229], [9.615, 8.98, 9.656], [5.759, 1.071, 5.933], [3.595, 9.379, 7.53], [4.998, 8.73, 12.581], [5.132, 2.812, 10.642], [9.48, 6.137, 7.153], [3.755, 6.771, 11.46], [8.721, 3.647, 7.504], [3.735, 7.748, 5.521], [1.633, 9.145, 9.968], [0.486, 8.895, 5.896], [0.733, 2.327, 10.44], [8.646, 6.781, 11.17], [1.92, 6.02, 6.701], [4.563, 8.34, 8.334], [0.367, 2.198, 12.883], [1.916, 9.595, 5.452], [6.24, 7.383, 10.59], [0.292, 7.362, 5.327], [4.834, 7.94, 11.186], [5.591, 3.833, 11.844], [8.717, 0.44, 6.028], [3.476, 9.358, 5.902], [0.119, 4.393, 5.745], [10.071, 3.192, 6.739], [10.415, 1.481, 11.534], [9.642, 1.796, 6.026], [0.574, 0.648, 8.527], [2.452, 9.006, 12.659], [0.48, 10.504, 11.751], [7.448, 8.926, 19.188], [8.234, 5.179, 7.64], [8.271, 9.319, 11.812], [5.866, 0.78, 7.529], [6.962, 6.458, 21.962], [1.157, 4.299, 14.578], [5.213, 7.572, 21.671], [8.679, 7.262, 19.079], [6.961, 5.085, 23.434], [5.148, 5.351, 19.323], [1.714, 3.794, 23.062], [6.092, 3.703, 18.71], [3.464, 5.085, 23.433], [5.129, 8.867, 17.701], [8.713, 9.045, 23.058], [4.899, 1.906, 15.827], [1.716, 10.3, 21.475], [3.591, 9.104, 19.783], [7.193, 4.69, 17.0], [9.706, 8.25, 17.045], [3.462, 6.458, 21.959], [3.462, 10.335, 23.434], [10.463, 1.212, 21.958], [10.463, 5.088, 23.435], [3.463, 2.644, 23.489], [6.963, 7.894, 23.487], [1.694, 9.275, 19.5], [1.714, 5.049, 21.478], [1.005, 7.398, 16.327], [1.837, 5.615, 16.903], [1.993, 9.011, 15.563], [6.492, 0.468, 15.01], [4.211, 1.155, 14.028], [8.711, 5.05, 21.479], [8.713, 3.794, 23.062], [10.118, 8.858, 19.649], [10.463, 2.646, 23.486], [3.462, 7.894, 23.484], [5.213, 2.323, 21.671], [10.463, 7.897, 23.486], [6.843, 2.584, 16.39], [0.999, 3.633, 18.919], [6.968, 6.305, 19.862], [8.711, 10.299, 21.474], [4.598, 3.786, 15.581], [1.521, 10.77, 18.218], [7.36, 4.984, 15.037], [3.603, 1.251, 19.845], [8.712, 7.574, 21.67], [10.36, 6.039, 19.764], [1.928, 6.806, 14.429], [8.34, 1.006, 15.662], [3.476, 6.361, 19.855], [7.001, 1.023, 19.839], [2.543, 2.322, 18.614], [6.962, 1.209, 21.961], [3.463, 4.116, 18.73], [8.442, 3.346, 18.114], [10.462, 10.338, 23.428], [1.714, 9.044, 23.058], [5.212, 10.296, 21.477], [1.714, 2.326, 21.671], [8.862, 10.387, 19.377], [1.834, 5.562, 18.962], [5.214, 5.047, 21.476], [6.964, 2.644, 23.487], [6.964, 10.335, 23.433], [5.213, 9.042, 23.06], [10.487, 1.658, 15.634], [8.713, 2.325, 21.67], [3.462, 1.209, 21.962], [5.543, 7.74, 16.232], [1.712, 7.574, 21.669], [5.201, 10.063, 19.253], [10.462, 6.46, 21.962], [5.214, 3.793, 23.06], [5.637, 6.006, 17.409], [9.613, 3.66, 19.732], [8.301, 0.708, 17.596], [5.414, 10.429, 13.608], [9.119, 9.796, 15.014], [8.504, 6.002, 17.59], [3.057, 5.016, 15.232], [9.915, 7.203, 14.829], [10.439, 3.044, 14.342], [6.886, 2.09, 18.277], [0.322, 6.036, 13.222], [5.336, 1.098, 17.774], [9.259, 4.554, 13.249], [1.607, 7.652, 18.283], [4.281, 6.755, 14.96], [2.959, 1.868, 16.651], [10.143, 1.424, 19.902], [8.525, 2.642, 14.461], [4.182, 4.444, 12.416], [1.544, 0.414, 16.148], [3.282, 8.209, 14.15], [8.825, 1.348, 11.219]]}, "run_times": ["melt and quench of 2 cells with the learned potential PET-MAD, 64 runs (166 atoms): 2,006 to 6,057 s each on 4 vCPUs (AMD EPYC, Intel Xeon).", "r²SCAN relaxation, 127 runs (166 atoms): 87 to 971 s each on 16 vCPUs (AMD EPYC, Intel Xeon).", "HSE06 single point, 4 runs (166 atoms): 554 to 1,938 s each on 16 vCPUs (AMD EPYC, Intel Xeon)."]}